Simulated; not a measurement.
{"formula": "Mg3Co2Si", "space_group": "Fd-3m", "property": "magnetic ground state among collinear orders", "method": {"name": "r²SCAN", "program": "dft", "known_error": "On metals of V to Ni other than oxides and halides in our tests, it told rightly whether a magnet has a net moment or is an antiferromagnet in 82 of 96, made strong magnets' net moments 14% too large on average, and gave moments to 13 of 22 that have no magnetic order. Its competing phases and elements may have used any of our builds. Put on one zero, their energies agreed within 0.13 meV per atom in nine of ten, but about one magnetic run in fifty ended in another state."}, "notes": ["The moments are spins alone, and a site's is that within a sphere whose radius is about 0.4 of its atom's shortest bond.", "r²SCAN puts the magnetic metals Cr, Fe and Co too low in energy beside many of their compounds, so one that has been made can seem unstable, most of all where that element is among its competing phases.", "Plain r²SCAN's moments in the antiferromagnetic metals that we tested were about right where the measured ones are large, but 1 to 2 μB too high where those are about 2 μB or less. Plain r²SCAN also gives moments, small or large, to many metals that have no magnetic order."], "caution": "Some of these results are doubtful; see the notes after them.", "structure": {"origin_choice": 2, "cell": {"a": 11.257}, "sites": [["Mg", "48f", 0.4277, 0.125, 0.125], ["Co", "32e", 0.2034, 0.2034, 0.2034], ["Si", "16c", 0, 0, 0]], "relaxed_in": "r²SCAN", "starting_structure": "a guess, made by putting other elements into another crystal's structure, and relaxing or resizing it with learned potentials"}, "values": {"magnetic_order": "antiferromagnetic", "kind_of_order_is_decided_in_this_method": true, "net_moment_μB_per_formula_unit": 0.0, "site_moments_μB": {"Co": [1.1, -1.1]}, "list_of_orders": [{"order": "the ground state's order (spins opposed in none of the Co–Co pairs at 2.49 Å and all at 4.09 Å)", "energy_meV_per_magnetic_atom": -52}, {"order": "spins opposed in none of the Co–Co pairs at 2.49 Å and 3/4 at 4.09 Å (0.9 μB on Co)", "energy_meV_per_magnetic_atom": -16.5}, {"order": "spins opposed in 2/3 of the Co–Co pairs at 2.49 Å and 2/3 at 4.09 Å (0.6 to 0.8 μB on Co)", "energy_meV_per_magnetic_atom": -5.5}, {"order": "spins opposed in half of the Co–Co pairs at 2.49 Å and 3/4 at 4.09 Å (0.6 μB on Co)", "energy_meV_per_magnetic_atom": -5.0}, {"order": "spins opposed in all of the Co–Co pairs at 2.49 Å and all at 4.09 Å (0.8 μB on only half of the Co)", "energy_meV_per_magnetic_atom": -1.8}, {"order": "parallel spins (0.5 μB on Co)", "energy_meV_per_magnetic_atom": 0}]}, "ground_state": {"method": "r²SCAN", "program": "dft", "energy_above_hull_meV_per_atom": 11}, "notes_on_the_results": {"notes": ["By their coarse meshes of k-points, the list's energies can be several meV off.", "Spins are parallel out to 2.50 Å, and opposed in all of the Co–Co pairs at 4.12 Å and in all at 4.81 Å. The spins form (100) layers 1.1 to 1.8 Å apart, two up and two down.", "This is the lowest state found from 22 collinear starts. The list's distances and energies, per Co, are from rougher runs with fewer k-points, on the structure relaxed from parallel spins. With the two compared states relaxed and with the full k-points, this state lies 56 meV per Co below parallel spins. The list leaves out further states, from −4.5 up."]}}